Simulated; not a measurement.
{"formula": "KCuPO4", "space_group": "Cmce", "property": "refractive index and optical absorption", "method": {"name": "r²SCAN by independent particles, moved to HSE06's gap, without excitons, local fields, phonons or spin–orbit coupling", "program": "dft", "known_error": "We have no test on magnets, and in our tests on 54 other crystals with direct gaps over 1.2 eV, it missed the refractive index measured below the gap by 3% on average."}, "notes": ["The onsets share the error of HSE06's gap. In our tests on nine magnetic oxides of copper, HSE06's gap was always wider than the measured one, by 1.4 eV on average.", "Coordinates of k are in the reciprocal axes of the conventional cell.", "The remaining notes are on the crystal's structure and ground state.", "r²SCAN can choose the wrong magnetic order, or give one to a crystal that really has none."], "caution": "Some of these results are doubtful; see the notes after them.", "structure": {"cell": {"a": 7.022, "b": 6.51, "c": 17.834}, "sites": [["K", "8f", 0, 0.0137, 0.1715], ["Cu", "8c", 0.25, 0.25, 0], ["P", "8f", 0, 0.015, 0.3941], ["O", "8f", 0, 0.0969, 0.3156], ["O", "8f", 0, 0.1952, 0.4547], ["O", "16g", 0.1817, 0.1137, 0.5908]], "relaxed_in": "r²SCAN", "starting_structure": "a calculated one from the Materials Cloud three-dimensional crystals database, as copied in the data set Massive Atomic Diversity"}, "values": {"refractive_index_at_long_wavelengths": 1.66, "electronic_permittivity": 2.75, "refractive_index_at_589_nm": 1.7, "refractive_index_at_589_nm_by_polarisation": {"along a": 1.75, "along b": 1.63, "along c": 1.7}, "birefringence_at_long_wavelengths": 0.092, "birefringence_at_589_nm": 0.121, "abbe_number": 23, "onset_of_direct_absorption_at_1_per_μm_eV": 4.05, "onset_above_band_gap_eV": 0.07, "onset_of_direct_absorption_at_10_per_μm_eV": 4.05, "direct_absorption_at_589_nm_per_μm": 0, "efficiency_of_an_ideal_solar_cell_0.5_μm_thick_by_direct_absorption_percent": 0.0}, "ground_state": {"method": "r²SCAN", "program": "dft", "energy_above_hull_meV_per_atom": 0, "magnetic_order": "antiferromagnetic"}, "notes_on_the_results": {"notes": ["Every transition is moved up by 2.26 eV, which makes the least direct gap 4.05 eV, as in HSE06. The band gap in HSE06 is 3.97 eV, and without phonons nothing is absorbed between the two.", "The transition across r²SCAN's least direct gap, at the zone-boundary point k = (0.5, 0.5, 0), is weak: its Kane energy 2|p|²/m is 0.14 eV, as a mean over polarisations (0.38 along a, 0.03 along b and 0.00 along c). Several states lie at each end, and the Kane energy is summed over those at one end. No transition at that point up to 3.0 eV higher has a mean Kane energy of 1 eV. But absorption is strong just above that gap, so the transition across the least direct gap doesn't describe the edge.", "Some polarisation reaches 1 per μm at 4.05 eV, but from 4.35 to 4.60 eV none does, and only at 4.63 eV do they all. By axis, it is first reached at 4.05 eV along a, 4.05 eV along b and 4.63 eV along c. In between, the strongest absorption falls back to 0.00 per μm, at 4.45 eV.", "Up to 11 eV, the mean ε₂, smoothed, has peaks of 2.5 at 4.1 eV, 1.9 at 5.2 eV, 0.57 at 6.8 eV and 0.52 at 7.6 eV.", "The shift exceeds the gap that it corrects, so the strength of the absorption near the edge is uncertain. Where that absorption is strong, the index is uncertain too, even at long wavelengths. In a magnet one shift for all transitions is crude, and those within an ion's own shell, which colour many such crystals, are missing. Local fields, which are strong in a molecule or a molecular ion, would lower the index most along its bonds, and can halve the birefringence.", "A weaker band lies below the main absorption, and the onset at 1 per μm may be either's.", "The remaining notes are on the crystal's structure and ground state.", "Without a U, the gap in r²SCAN of a compound with moments on an open d shell can be several times too narrow."]}, "run_times": {"this_property": ["HSE06 single point with band energies (28 atoms, 30 k-points, bands at 8 k-points, spin-polarised): 2.2 min on 16 vCPUs (AMD EPYC).", "r²SCAN single point with independent-particle optics, 2 runs (28 atoms, 120 k-points, spin-polarised): 1.7 min (1 k-point for the optics, 41 empty bands) and 22 min (86 empty bands) on 16 vCPUs (AMD EPYC).", "Together these used 6.8 vCPU-hours."]}}